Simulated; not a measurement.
{"step": "H2O* + Cl* → HCl* + OH*", "face": "Ni(111)", "about": "Part of a network of reactions for the thermal atomic layer deposition of Ni on itself. The slab was cut from the crystal at rev-vdW-DF2's lattice (a = 3.497 Å), and is 6.1 Å thick, with its lowest 50% of atoms held. It's a magnet in rev-vdW-DF2, with up to 0.7 μB on an atom, and the learned potentials that proposed its structures take no spin. In rev-vdW-DF2's tests of this slab with Cl, CO and an adatom, a finer k-mesh than the energies' moved an energy of adsorption by up to 0.01 eV (0.8%), a wider cell (where the site was the same) by 0.007 eV (0.4%), and more held layers by 0.01 eV (0.6%), where the percentages are of those energies' mean size. r²SCAN+rVV10 makes the clean slab a stronger magnet than rev-vdW-DF2 does (0.81 μB an atom against 0.65), and can stand apart on it: counted from CH₄ and H₂, it puts a C atom 0.48 eV higher, against at most 0.13 on the pure metals without spin.", "method": "Plane-wave PAW DFT in our DFT code. rev-vdW-DF2 made the structures and vibrations, from starts that learned potentials proposed, and r²SCAN+rVV10, optB88-vdW and RPBE are single points on those structures. optB88-vdW is close kin to rev-vdW-DF2, so their agreement shows little, and RPBE has no dispersion, so it binds large fragments too weakly. A star marks what is adsorbed. Each fragment is alone in its cell on a clean face, where a film that grows is crowded and rough. Energies are electronic, with no zero-point energy unless they say so. The slab is Ni64, with its lowest 32 atoms held, in a cell of 0.85 nm² by 22.5 Å, with a dipole correction. Its k-mesh is 2×2 shifted for structures and 3×3 shifted for energies, which are extrapolated from a Gaussian smearing of 0.2 eV. Each energy had a search for lower electronic states. rev-vdW-DF2's also tested for a magnet, and the other methods have spin only where it found one. Wavenumbers are with the slab held still, so by the reduced mass the stretch of a bond to one of its atoms is too low, by up to about half where that atom is much the lighter. Reactants and products are each at their lowest found, and apart, from runs that aren't among those timed here. Atoms count as bonded within 1.22 times the sum of their covalent radii plus 0.1 Å, and hollows of different stacking aren't told apart.", "search": "The learned potential PET-MAD began 36 scans and 80 guesses with the bonds half made, and refined the lowest. Another learned potential climbed from 32 copies of the lowest tops. DFT tried 3 of the lowest paths, and a lower one may exist. Moves between sites and conformers are taken to be faster than the step. One calculator jumped between all these structures, which is the likely cause of any warning on its trajectory's energy.", "known_errors": ["Against 15 barriers of small molecules on Ru, Rh, Ir and NiAl, derived from measurements (three are those of functionals that match molecular beams, one of them RPBE), the mean absolute error was 0.41 eV (46% of the mean size) in rev-vdW-DF2, 0.50 (55%) in r²SCAN+rVV10, 0.35 (39%) in optB88-vdW and 0.16 (18%) in RPBE. On average rev-vdW-DF2 put the 7 from the gas 0.56 eV (77%) too low, the 5 splittings on the surface 0.29 eV (31%) too low and the 3 recombinations 0.28 eV (22%) too high. In rev-vdW-DF2, 29 differences between them of over 0.2 eV (0.87 on average) were 58% off, and 86% had the right sign. So rev-vdW-DF2 missed our pass mark (0.2 eV and 25%, with differences under 50% off and 85% right in sign). RPBE met it. Trends between faces are barely tested. No measured case had a halogen, a precursor or a large ligand, or was on Mo or a silicide.", "A random 162 steps were searched again on PET-MAD alone, about three times as hard and from another seed. In rev-vdW-DF2 its top was over 0.1 eV lower (about 14% of a typical barrier) in 24, and that much higher in 11. Only 10 of the lower ones were converged saddles that lead to the products, and those were at most 0.5 eV lower.", "As a test of the program alone, VASP made r²SCAN+rVV10 single points on the same structures for 1099 steps of smaller fragments without spin. Its barriers differed from our DFT code's by a mean 0.004 eV (0.6% of their mean size), and by at most 0.03."], "outcome": "The top is a saddle that was converged on DFT's forces, with a negative curvature along its mode. DFT relaxations from its two sides gave the structures before and after it. Those could stop at 0.05 eV/Å, so either may be a shelf and no true minimum.", "top_above_the_reactants_eV": {"rev-vdW-DF2": 1.31, "r²SCAN+rVV10": 1.28, "optB88-vdW": 1.25, "RPBE": 1.25, "range": "0.06 eV, 5% of their mean size (0.06 eV without RPBE)"}, "reaction_energy_eV": {"rev-vdW-DF2": 1.22, "r²SCAN+rVV10": 1.23, "optB88-vdW": 1.18, "RPBE": 1.24, "range": "0.06 eV, 5% of their mean size (0.05 eV without RPBE)", "signs": "agree"}, "rates": {"about": "By transition-state theory, at kT/h over the highest in free energy of the top and the two sides, with no tunnelling, diffusion or count of equivalent paths. Where two fragments meet, a constant is per site, and is to be multiplied by both coverages. The adsorbate's atoms vibrate harmonically on a rigid slab, with imaginary modes and those under 50 cm⁻¹ raised to that, which understates the entropy of what is loosely bound.", "°C": [200, 300, 400], "forward": {"rev-vdW-DF2_zero_point_change_to_the_top_eV": -0.13, "rev-vdW-DF2_prefactor_over_the_top_at_300_°C_per_s": "6.8e+12", "log10_rate_constant_per_s": {"rev-vdW-DF2": [0.3, 2.5, 4.1], "r²SCAN+rVV10": [0.6, 2.8, 4.3], "optB88-vdW": [0.9, 3.0, 4.5], "RPBE": [0.9, 3.0, 4.5], "range": [0.6, 0.5, 0.4], "range_without_RPBE": [0.6, 0.5, 0.4]}}, "backward": {"rev-vdW-DF2_zero_point_change_to_the_top_eV": -0.02, "rev-vdW-DF2_prefactor_over_the_top_at_300_°C_per_s": "2.5e+12", "log10_rate_constant_per_s": {"rev-vdW-DF2": [11.7, 11.8, 11.9], "r²SCAN+rVV10": [12.0, 12.1, 12.1], "optB88-vdW": [11.8, 11.9, 12.0], "RPBE": [12.4, 12.4, 12.5], "range": [0.7, 0.6, 0.6], "range_without_RPBE": [0.3, 0.3, 0.2]}}}, "in_rev-vdW-DF2": {"apart": {"H2O*": "O to 1 Ni", "Cl*": "Cl to 3 Ni", "HCl*": "Cl to 1 Ni", "OH*": "O to 3 Ni"}, "along_the_path": {"before": {"eV_against_the_top_on_the_structures_mesh": -1.32, "parting_O1–H3_Å": 0.98, "forming_H3–Cl4_Å": 2.72, "bonded": "O to 1 Ni; Cl to 3 Ni"}, "top": {"eV_against_the_top_on_the_structures_mesh": 0.0, "parting_O1–H3_Å": 2.06, "forming_H3–Cl4_Å": 1.31, "bonded": "O to 3 Ni"}, "after": {"eV_against_the_top_on_the_structures_mesh": -0.18, "parting_O1–H3_Å": 2.98, "forming_H3–Cl4_Å": 1.34, "bonded": "O to 3 Ni"}}, "at_the_top": {"bonds_to_the_slab_Å": {"O1–Ni(s)": [2.0, 2.0, 2.0]}, "own_bonds_Å": {"O1–H2": 0.98, "H3–Cl4": 1.31}, "bader_charge_e": -0.57, "bader_charges_e": {"O1": -1.13, "H2": 0.58, "H3": 0.3, "Cl4": -0.32}, "work_function_eV": {"clean": 5.33, "with_it": 4.93}, "d_band_centre_of_the_bonded_atoms_when_clean_eV": -1.46, "moment_of_the_cell_μB": {"clean": 41.45, "with_it": 41.66}, "largest_move_of_a_slab_atom_Å": 0.09, "wavenumbers_cm-1": "131i 24 45 80 179 226 254 383 505 572 2586 3600", "structure_Å": "O1 0.00 0.00 1.39; H2 -0.29 0.22 2.30; H3 1.47 -1.10 2.33; Cl4 2.49 -1.56 3.00; Ni(s) -0.02 -1.50 0.06; Ni(s) -1.28 0.73 0.04; Ni(s) 1.28 0.75 0.06"}}, "run_times": ["a search for a fragment's poses with the learned potential PET-MAD (67 atoms): 143 s on 16 vCPUs (Intel Xeon).", "a search for a step's saddles with the learned potential PET-MAD (68 atoms): 3,104 s on 16 vCPUs (AMD EPYC).", "rev-vdW-DF2 search for a saddle and its ends in our DFT code, with the learned potential PET-MAD choosing the steps, 2 runs (68 atoms): 1,013 to 8,117 s each on 16 vCPUs (Intel Xeon).", "rev-vdW-DF2 relaxation of a slab in our DFT code (64 atoms): 78 s on 16 vCPUs (AMD EPYC).", "rev-vdW-DF2 single point on a slab in our DFT code, with a search for lower electronic states, 3 runs (64 to 68 atoms): 145 to 594 s each on 16 vCPUs (AMD EPYC, Intel Xeon).", "r²SCAN+rVV10 single point on a slab in our DFT code, with a search for lower electronic states, 2 runs (64 to 68 atoms): 497 to 550 s each on 16 vCPUs (Intel Xeon).", "optB88-vdW single point on a slab in our DFT code, with a search for lower electronic states, 2 runs (64 to 68 atoms): 158 to 319 s each on 16 vCPUs (AMD EPYC).", "RPBE single point on a slab in our DFT code, with a search for lower electronic states, 2 runs (64 to 68 atoms): 130 to 316 s each on 16 vCPUs (AMD EPYC, Intel Xeon).", "searches for saddles and their ends with a learned potential, and not DFT (68 atoms): 40 s on one shared H100.", "rev-vdW-DF2 force constants of an adsorbate by finite differences in our DFT code (68 atoms): 517 s on 16 vCPUs (AMD EPYC)."]}